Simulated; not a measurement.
{"formula": "AuIn4", "space_group": "Ccce", "property": "orbital make-up of the electronic states", "method": {"name": "r²SCAN, with Löwdin's projections of the states", "program": "our DFT code", "known_error": "In our tests on 61 crystals, our DFT code and VASP agreed within 0.05 eV on a centre and 1 point on a share nine times in ten, but another choice of orbitals often changes a share by 10 to 60% of itself, and typically moves a centre by 0.1 eV, or by 0.3 for an early metal's d and 0.7 for a metal's p."}, "notes": ["Our DFT code projects the states on free atoms' orbitals, made orthogonal by Löwdin's method, and our own script averages over energy, so counts and shares are approximate.", "A shell's centre is the mean energy of the middle 80% of its filled states, over all its element's atoms, and its marks are the means around their 10% and 90% points. Its count includes its share of the bonds, so a formally empty shell has one too.", "Energies are from the Fermi level, and states are counted down to −12 eV, or −17 for In 5s and In 5p. A shell may have gaps between its marks, so its centre is a mean and needn't be a level. Weight in a distant band can pull a mark far out, and the centre too.", "Densities of states are of both spins, and are converged to about 5%, except beside narrow peaks and in dips. Those at the Fermi level are averaged over about 0.1 eV, so beside a steep edge they take in its tail.", "The rest of the states lies in shells that aren't named, such as most elements' outer s, or in no orbital, as between the atoms. Most metals' empty p shells aren't projected on, so their neighbours' counts and shares take in part of that weight.", "These states are calculated without spin–orbit coupling, which would split Au 5d and In 5p."], "values": {"filled_shells": {"Au 5d": {"electrons_per_atom": 9.5, "centre_eV": -5.26, "lower_mark_eV": -6.2, "upper_mark_eV": -4.0}, "In 5s": {"electrons_per_atom": 1.3, "centre_eV": -4.95, "lower_mark_eV": -8.4, "upper_mark_eV": -1.2}, "In 5p": {"electrons_per_atom": 1.8, "centre_eV": -3.37, "lower_mark_eV": -7.6, "upper_mark_eV": -0.5}}, "states_at_the_fermi_level_per_eV_per_atom": 0.4, "mean_states_per_eV_per_atom_in_ranges_from_the_fermi_level": {"−1.5 to 0 eV": 0.43, "−0.3 to 0 eV": 0.43, "0 to 0.3 eV": 0.36, "0 to 1.5 eV": 0.38}, "shares_at_the_fermi_level_percent": {"In 5p": 71, "In 5s": 20, "Au 5d": 3, "the rest": 6}, "states_at_the_fermi_level_per_eV_per_atom_of_its_element": {"Au 5d": 0.061, "In 5s": 0.098, "In 5p": 0.35}}, "structure": {"origin_choice": 2, "cell": {"a": 6.347, "b": 12.293, "c": 6.37}, "sites": [["Au", "4a", 0, 0.25, 0.25], ["In", "16i", 0.179, 0.1165, 0.5714]], "relaxed_in": "r²SCAN", "starting_structure": "a calculated one from the Alexandria database"}, "ground_state": {"method": "r²SCAN", "program": "our DFT code", "energy_above_hull_meV_per_atom": 32, "magnetic_order": "none"}, "notes_on_the_results": {"notes": ["Within 1.5 eV of the Fermi level the density of states, per eV and atom and averaged over about 0.1 eV, is highest (0.46) at −0.80 eV. Within 1.5 eV of the Fermi level it is lowest (0.33) at +1.15 eV."]}, "run_times": {"this_property": ["Our DFT code, r²SCAN single point with density of states (10 atoms, 294 k-points, 1,584-point k-mesh for the density of states): 33 s on 16 vCPUs (AMD EPYC)."]}}